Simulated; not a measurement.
{"formula": "Ce5Mg41", "space_group": "I4/m", "property": "relaxed structure and formation energy", "method": {"name": "r²SCAN", "program": "dft", "known_error": "On alloys and other crystals with few anions or none in our tests, it missed measured formation enthalpies by 0.05 eV per atom and volumes by 1.5% on average. Its competing phases and elements may have used any of our builds."}, "notes": ["A learned potential took the relaxation's first steps, and DFT finished it. No distortion of lower symmetry was looked for, except any that an order of spins or orbitals brings, so the crystal may be unstable against one.", "The states at the Fermi level are averaged over about 0.1 eV.", "A label such as Ce1 counts that element's sites, in the structure's order.", "The formation energy is relative to fcc Ce and hcp Mg.", "Our list of phases has no other structure of this formula, so none was compared.", "r²SCAN leaves the 4f electron of trivalent Ce at the Fermi level, which can make an insulator a metal. A partly filled 4f shell has several states in r²SCAN, and a calculation can end in one that is up to 0.1 eV per atom above the lowest.", "r²SCAN can give a metal moments that are too large, or that the real one lacks, and can choose the wrong order.", "The moment on Ce is the spin alone, without the orbital moment, which opposes the spin and is usually larger."], "caution": "Some of these results are doubtful; see the notes after them.", "structure": {"cell": {"a": 14.748, "c": 10.386}, "sites": [["Ce", "2a", 0, 0, 0], ["Ce", "8h", 0.2379, 0.4298, 0], ["Mg", "2b", 0, 0, 0.5], ["Mg", "8f", 0.25, 0.25, 0.25], ["Mg", "8h", 0.0116, 0.5967, 0], ["Mg", "8h", 0.1219, 0.2219, 0], ["Mg", "8h", 0.2159, 0.6607, 0], ["Mg", "16i", 0.0613, 0.7717, 0.1465], ["Mg", "16i", 0.0768, 0.1364, 0.3085], ["Mg", "16i", 0.0768, 0.3673, 0.2569]], "relaxed_in": "r²SCAN", "before_relaxation": {"source": "a measured one from the Crystallography Open Database", "space_group": "I4/m", "cell": {"a": 14.78, "c": 10.43}, "sites": [["Ce", "2a", 0, 0, 0], ["Ce", "8h", 0.2365, 0.4285, 0], ["Mg", "2b", 0, 0, 0.5], ["Mg", "8f", 0.25, 0.25, 0.25], ["Mg", "8h", 0.0102, 0.5971, 0], ["Mg", "8h", 0.1219, 0.2217, 0], ["Mg", "8h", 0.2166, 0.6587, 0], ["Mg", "16i", 0.0612, 0.7729, 0.1472], ["Mg", "16i", 0.0767, 0.1359, 0.3099], ["Mg", "16i", 0.0766, 0.3674, 0.2593]]}}, "values": {"formation_energy_eV_per_atom": -0.053, "energy_above_hull_meV_per_atom": 0, "cohesive_energy_eV_per_atom": 2.01, "band_gap_eV": 0.0, "states_at_fermi_level_per_eV_per_atom": 0.39, "unenhanced_sommerfeld_coefficient_mJ_per_K2_per_mol_of_atoms": 0.92, "density_g_per_cm3": 2.5, "volume_Å3_per_atom": 24.55, "magnetic_order": "ferromagnetic", "kind_of_order_is_decided_in_this_method": false, "net_moment_μB_per_formula_unit": 6.0, "dimensions_of_bonding": 3, "is_polar": false, "nearest_neighbours_Å": {"Mg–Mg": 2.87, "Ce–Mg": 3.42}, "neighbours": {"Ce1": "20 Mg (4 at 3.73, 8 at 3.80 and 8 at 3.95 Å)", "Ce2": "16 Mg at 3.42 to 3.72 Å", "Mg1": "8 Mg at 3.05 Å [cube]", "Mg2 and Mg6": "10 Mg at 2.95 to 3.24 Å and 2 Ce at 3.71 to 3.80 Å [icosahedron]", "Mg3": "9 Mg at 2.87 to 3.32 Å and 1 Ce at 3.70 Å", "Mg4": "12 Mg at 3.10 to 3.51 Å and 2 Ce at 3.51 and 3.73 Å", "Mg5": "10 Mg at 2.95 to 3.21 Å and 2 Ce at 3.42 and 3.49 Å [icosahedron]", "Mg7": "9 Mg at 2.97 to 3.51 Å and 3 Ce (1 at 3.48, 1 at 3.52 and 1 at 3.95 Å)", "Mg8": "10 Mg at 3.02 to 3.49 Å and 2 Ce at 3.67 and 3.69 Å"}, "lowest_mixture_of_other_formulas": [{"formula": "CeMg12", "space_group": "I4/mmm", "share_of_atoms": 0.816, "formation_energy_eV_per_atom": -0.043, "structure_is_from": "the Materials Project"}, {"formula": "CeMg3", "space_group": "Fm-3m", "share_of_atoms": 0.184, "formation_energy_eV_per_atom": -0.096, "structure_is_from": "the Materials Project"}], "energy_above_that_mixture_meV_per_atom": 0}, "measured": ["Measured at an unlisted temperature: a = 14.780 Å and c = 10.430 Å (Johnson and Smith, Acta Crystallographica 22, 360, 1967; COD 2310297). The relaxed volume is 0.8% smaller. In the measured cell, the relaxed fractional coordinates put every atom within 0.04 Å of its measured place.", "Measured: volume 24.77 Å³/atom (diffraction)."], "notes_on_the_results": {"notes": ["The hull is built from a list of measured and predicted phases of these elements, in the same method. Most of those were relaxed by a learned potential and then loosely by DFT, which in a few left the potential's cell as it was. Where a further search of such a phase's structure and magnetic order ended lower and lowers the hull, that result counts.", "The relaxed crystal is itself among the listed phases, one from the Materials Project, and the Materials Project or the COD lists a sample in its space group.", "The magnetic order is undecided, since the runs disagree on how the lowest states rank."]}, "run_times": {"relaxation_and_ground_state": ["The learned potential PET-MAD, first guess at the structure, which DFT may not use (46 atoms): 9 s on 4 vCPUs (Intel Xeon).", "r²SCAN single point, 7 runs: from 86 s (46 atoms, 32 k-points, light settings) to 27 min (46 atoms, 32 k-points, spin-polarised, light settings) on 16 vCPUs, summing to 90 min.", "r²SCAN single point, 11 runs (spin-polarised): from 17 min (46 atoms, 32 k-points, light settings) to 2.2 h (46 atoms, 96 k-points) on 32 vCPUs, summing to 8.2 h.", "r²SCAN relaxation, with its SCF unconverged (46 atoms, 45 k-points, spin-polarised): 4.3 min on 16 vCPUs (AMD EPYC).", "r²SCAN relaxation (46 atoms, 45 k-points, spin-polarised, 4 steps): 43 min on 32 vCPUs (AMD EPYC).", "r²SCAN single point, with its SCF unconverged, 9 runs (spin-polarised): from 5.5 min (46 atoms, 32 k-points, light settings) to 77 min (46 atoms, 96 k-points) on 16 vCPUs, summing to 2.7 h.", "r²SCAN single point, with its SCF unconverged, 2 runs (92 atoms, 48 k-points, spin-polarised): 28 to 52 min each on 32 vCPUs (Intel Xeon).", "r²SCAN single point, out of memory (92 atoms, 48 k-points, spin-polarised): 4 s on 32 vCPUs (Intel Xeon).", "r²SCAN single point with band energies (46 atoms, 96 k-points, bands at 42 k-points, spin-polarised): 28 min on 32 vCPUs (Intel Xeon).", "Together these used 412 vCPU-hours."]}}